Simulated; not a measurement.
{"formula": "RbTbZnTe3", "space_group": "Cmcm", "property": "relaxed structure and formation energy", "method": {"name": "r²SCAN+rVV10", "program": "our DFT code", "known_error": "On compounds with a large volume per atom in our tests, it missed measured formation enthalpies by 0.06 eV per atom and volumes by 1.7% on average. Its competing phases and elements may have used any of our builds. Put on one zero, their energies agreed within 0.13 meV per atom in nine of ten, but about one magnetic run in fifty ended in another state."}, "notes": ["A learned potential took the relaxation's first steps, and DFT finished it. No distortion of lower symmetry was looked for, except any that an order of spins or orbitals brings, so the crystal may be unstable against one.", "The values with spin–orbit coupling rest on a further run, with no atom moved. All the others leave it out. In our tests on six compounds, our DFT code and VASP differed by 0.01 eV per atom on average in the coupling's effect on the formation energy.", "The hull is built from a list of measured and predicted phases of these elements, in the same method. Most of those were relaxed by a learned potential and then loosely by DFT, which in a few left the potential's cell as it was.", "A label such as Te1 counts that element's sites, in the structure's order.", "The formation energy is relative to bcc Rb, hcp Tb (taken without spin, though weak 5d moments would lower that metal by about 20 meV per atom in r²SCAN with 4f frozen), hcp Zn and trigonal Te.", "Our list of phases has no other structure of this formula, so none was compared.", "Tb is calculated as trivalent, with its 4f electrons held in the core, so their moment and levels are left out. Its PAW file is pslibrary's, regenerated with an added f projector that was set by agreement with VASP.", "Holding 4f in the core leaves false steps in formation energy from one lanthanide to the next. The energy above the hull mostly cancels these steps. A frozen 4f shell overstates the lanthanides' contraction. In our r²SCAN tests against measured cells, insulators' volumes were typically 2% too large with Pr or Nd and 1 to 2% too small with Dy to Tm, against 0.5% too large with Y, La or Lu.", "The gap in r²SCAN+rVV10 is typically 20 to 30% too narrow, by our tests.", "With spin–orbit coupling a gap in r²SCAN+rVV10 is usually too narrow, so it needn't be nearer the real one than the gap without.", "Its values with spin–orbit coupling are our DFT code's without it, plus the changes that VASP finds in r²SCAN, since our DFT code can't add it with our PAW files that hold 4f electrons in the core."], "values": {"formation_energy_eV_per_atom": -1.285, "energy_above_hull_meV_per_atom": 0, "band_gap_eV": 1.67, "gap_is_direct": true, "least_direct_gap_eV": 1.67, "density_g_per_cm3": 5.66, "volume_Å3_per_atom": 33.85, "magnetic_order_without_4f_moments": "none", "formation_energy_with_spin_orbit_eV_per_atom": -1.272, "band_gap_with_spin_orbit_eV": 1.45, "least_direct_gap_with_spin_orbit_eV": 1.45, "dimensions_of_bonding": 3, "is_polar": false, "nearest_neighbours_Å": {"Zn–Te": 2.63, "Tb–Te": 3.08, "Rb–Te": 3.65}, "neighbours": {"Rb": "8 Te (2 at 3.65, 4 at 3.68 and 2 at 4.07 Å) and 2 Zn at 4.05 Å", "Tb": "6 Te at 3.08 Å [TbTe₆ octahedron]", "Zn": "4 Te (2 at 2.63 and 2 at 2.74 Å) [ZnTe₄ tetrahedron, angles 106 to 114°]", "Te1": "2 Zn at 2.74 Å (106° apart), 2 Tb at 3.08 Å and 2 Rb at 3.65 Å", "Te2": "1 Zn at 2.63 Å, 2 Tb at 3.08 Å and 3 Rb (2 at 3.68 and 1 at 4.07 Å)"}, "shortest_distances_of_other_pairs_Å": {"Tb–Zn": 3.69}, "lowest_mixture_of_other_formulas": [{"formula": "RbTbTe2", "space_group": "R-3m", "share_of_atoms": 0.667, "formation_energy_eV_per_atom": -1.657, "structure_is_by_analogy": true}, {"formula": "ZnTe", "space_group": "F-43m", "share_of_atoms": 0.333, "formation_energy_eV_per_atom": -0.534, "structure_is_from": "the Materials Project"}], "energy_above_that_mixture_meV_per_atom": -3}, "structure": {"cell": {"a": 4.382, "b": 15.953, "c": 11.621}, "sites": [["Rb", "4c", 0, 0.2527, 0.25], ["Tb", "4a", 0, 0, 0], ["Zn", "4c", 0, 0.5388, 0.25], ["Te", "4c", 0, 0.9356, 0.25], ["Te", "8f", 0, 0.3711, 0.56]], "relaxed_in": "r²SCAN+rVV10", "before_relaxation": {"source": "a calculated one from the Open Quantum Materials Database", "space_group": "Cmcm", "cell": {"a": 4.416, "b": 16.316, "c": 11.728}, "sites": [["Rb", "4c", 0, 0.2528, 0.25], ["Tb", "4a", 0, 0, 0], ["Zn", "4c", 0, 0.5386, 0.25], ["Te", "4c", 0, 0.9362, 0.25], ["Te", "8f", 0, 0.373, 0.5597]]}}, "notes_on_the_results": {"notes": ["Through its 6 Te, Tb shares edges with 2 Tb and 4 Zn, and corners with 2 Tb (Tb–Te–Tb 141°). Through its 4 Te, Zn shares edges with 4 Tb, and corners with 2 Zn (Zn–Te–Zn 106°). That count leaves out Rb.", "No moments survive from a start with parallel spins.", "The band gap is direct, at Γ. The conduction bands are as low at the zone-boundary point k = (0, 1, 0), to within 0.01 eV. Here k is in the reciprocal axes of the conventional cell.", "In VASP's r²SCAN, the gap with spin–orbit coupling is 1.49 eV, against 1.71 eV without it. Its band edges weren't searched for again with spin–orbit coupling, so its gap with that may be too wide."]}, "run_times": {"relaxation_and_ground_state": ["Our DFT code, r²SCAN+rVV10 single point, 2 runs (12 atoms): 24 s (120 k-points) and 28 s (24 k-points, spin-polarised) on 4 vCPUs (AMD EPYC).", "Our DFT code, r²SCAN+rVV10 relaxation (12 atoms, 24 k-points, 6 steps): 34 s on 4 vCPUs (AMD EPYC).", "Our DFT code, r²SCAN+rVV10 single point with band energies (12 atoms, 24 k-points, bands at 49 k-points): 11 s on 16 vCPUs (AMD EPYC).", "Our DFT code, r²SCAN+rVV10 single point with band energies (12 atoms, 24 k-points, bands at 8 k-points): 15 s on 4 vCPUs (AMD EPYC)."]}}